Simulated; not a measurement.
{"formula": "Mg3Si2O5(OH)4", "space_group": "P31m", "property": "Pockels effect", "method": {"name": "r²SCAN perturbation theory for χ⁽²⁾, the Raman tensors and the Born charges, and r²SCAN+rVV10 finite displacements for the vibrations at Γ, in a clamped cell at 0 K and at low optical frequency", "program": "The DFT code, with our own scripts for combining those by Veithen, Gonze and Ghosez's formula", "known_error": "In our tests on ten bulk crystals with gaps over 1.5 eV in r²SCAN, a main entry was typically 16% from the measured one and 0.6 to 1.3 times it, but three or four times off against films of AlN and GaN, and other entries were rougher."}, "notes": ["r is in Voigt's notation, with x along a and z along c. Symmetry gives the entries that aren't listed, and all change sign in the inverted crystal.", "Each largest value is over all polarisations of the light and directions of the field. The field's sense, which isn't given, is the one that makes r positive, and its parts' signs follow that.", "A field E changes the refractive index n by −n³rE/2.", "The groups that contain hydrogen are held in one orientation here. In a real crystal such groups often turn or are disordered, which can average their share of the effect away.", "The remaining notes are on the crystal's structure and ground state.", "The gap in r²SCAN+rVV10 is typically 20 to 30% too narrow, by our tests."], "structure": {"cell": {"a": 5.302, "c": 7.216}, "sites": [["Mg", "3c", 0.3316, 0, 0], ["H", "1a", 0, 0, 0.2891], ["H", "3c", 0.6527, 0, 0.7329], ["Si", "2b", "1/3", "2/3", 0.3837], ["O", "1a", 0, 0, 0.1562], ["O", "2b", "1/3", "2/3", 0.1629], ["O", "3c", 0.5076, 0, 0.4675], ["O", "3c", 0.6656, 0, 0.8657]], "relaxed_in": "r²SCAN+rVV10", "starting_structure": "a measured one from the Crystallography Open Database"}, "values": {"largest_r_pm_per_V": 2.28, "largest_n3r_pm_per_V": 8.69, "largest_n3r_over_the_permittivity_along_the_field_pm_per_V": 2.15, "of_the_largest_r": {"light_polarised": "along c", "field": "along c", "electrons_part_pm_per_V": 0.65, "ions_part_pm_per_V": 1.64, "clamped_permittivity_along_the_field": 4.03, "vibrations_that_give_most": [{"frequency_cm-1": 237, "part_pm_per_V": 0.85, "kinetic_energy": "64% on O, 17% on Mg and 16% on Si"}, {"frequency_cm-1": 392, "part_pm_per_V": 0.47, "kinetic_energy": "72% on O and 23% on Mg"}, {"frequency_cm-1": 3815, "part_pm_per_V": 0.25, "kinetic_energy": "94% on H"}]}, "r_pm_per_V": {"r33": 2.28, "r13": 0.49, "r11": 0.19, "r51": -0.14}, "electrons_parts_pm_per_V": {"r33": 0.65, "r13": 0.03, "r11": 0.13, "r51": 0.03}, "ions_parts_pm_per_V": {"r33": 1.64, "r13": 0.46, "r11": 0.06, "r51": -0.17}, "refractive_indices_for_light_polarised": {"across c": 1.567, "along c": 1.561}}, "measured": ["Measured on Mg3Si2O5(OH)4 (serpentine): refractive index 1.555 (at 589 nm, aggregate mean).", "Measured on Mg3Si2O5(OH)4 (chrysotile): refractive index 1.55 (at 589 nm).", "Measured on Mg3Si2O5(OH)4 (antigorite): refractive index 1.56 (at 589 nm).", "Measured on Mg3Si2O5(OH)4 (antigorite): refractive index 1.57 (single crystal, at 589 nm, mean refractive index).", "Measured on Mg3Si2O5(OH)4 (antigorite): refractive index 1.55 (at 589 nm, single value)."], "ground_state": {"method": "r²SCAN+rVV10", "program": "dft", "energy_above_hull_meV_per_atom": 0, "magnetic_order": "none"}, "notes_on_the_results": {"notes": ["The electrons' response keeps r²SCAN's own gap, which is about 5.1 eV on its k-mesh, though a mesh can miss the band edges. The cell is clamped, as above its acoustic resonances, so the part that a piezoelectric strain adds is left out.", "The product n³r is largest for about the same light and field as r.", "The ratio of n³r to the clamped permittivity along the field is largest for about the same light and field as r."]}, "run_times": {"this_property": ["r²SCAN DFPT Raman tensors and χ⁽²⁾ with their ground state (18 atoms, 3×3×3 k-mesh, 75-point k-mesh for the density and further k-points of its own for the field's response): 39 s on 16 vCPUs (AMD EPYC).", "r²SCAN+rVV10 finite-difference Γ-point phonons with their ground state (18 atoms, 81 k-points): 65 s on 16 vCPUs (AMD EPYC).", "r²SCAN DFPT permittivity and Born charges with their ground state (18 atoms, 81 k-points, further k-points of its own for the field's response): 10 s on 16 vCPUs (AMD EPYC).", "Together these used 30 vCPU-minutes."]}}